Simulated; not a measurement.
{"formula": "Ba4TiN4", "space_group": "P-1", "property": "point defect", "of": {"defect": "interstitial H"}, "method": {"name": "DD-RSH-CAM supercell at one k-point, with the atoms held where r²SCAN left them after a search in PBEsol, and corrected for its size", "program": "VASP 6.6.1, with our DFT code for the band gap and the permittivities, and pydefect 0.10.1 for the correction", "known_error": "Hydrogen's levels were 0.13 eV from measured ones on average in eight semiconductors."}, "notes": ["Charges from +1 to −1 were calculated, in a supercell of 54 atoms whose images lie 10.7 Å apart. There, at one mean-value k-point, away from Γ, VASP relaxed eleven defect structures with PBEsol, and then, with r²SCAN, the best at each charge that the defect held. A relaxation stops, often at its first step in the second functional, once it is predicted to gain under 4 meV more in the first or 8 meV in the second, and that gain is counted. One that runs out of steps may have up to 50 meV left. The size correction (after Kumagai and Oba) uses a static permittivity of 21 to 31 by axis.", "VASP then ran DD-RSH-CAM on three of the defect's structures and on the perfect cell, with the atoms held. Those are the states that were stable in r²SCAN or might become so, and the hybrid hasn't tested any other charge. The valence-band top is the perfect cell's highest level, moved by r²SCAN's step from its k-point to the true top, and the gap of 1.9 eV is DD-RSH-CAM's by our DFT code. DD-RSH-CAM's share of exact exchange falls from 100% at short range to 14% at long range, which is the inverse of the crystal's electronic permittivity, and is half way between at 0.4 Å. Where a band edge is made of d levels whose shell isn't full, DD-RSH-CAM's gap can be far too wide: by 1 to 3 eV in the monoxides from MnO to NiO (Liu et al., 2020, J. Phys.: Condens. Matter 32, 015502). In our tests it is 0.7 eV too wide in TiO₂, whose shell is empty, and in LiCoO₂, whose cobalt has no moment, it is 6.5 eV where HSE06 gives 4.2.", "Only its likeliest places were calculated, so a lower one may have been missed. Only the nearest neighbours are listed, so longer bonds may be left out.", "The remaining notes are on the crystal's structure and ground state.", "The gap in r²SCAN is typically 20 to 30% too narrow, by our tests."], "structure": {"cell": {"a": 6.716, "b": 6.79, "c": 9.646, "alpha": 72.2, "beta": 79.42, "gamma": 66}, "sites": [["Ba", "2i", 0.2114, 0.005, 0.0617], ["Ba", "2i", 0.2471, 0.7304, 0.4604], ["Ba", "2i", 0.2697, 0.0766, 0.6542], ["Ba", "2i", 0.2914, 0.5245, 0.8797], ["Ti", "2i", 0.2312, 0.3381, 0.2562], ["N", "2i", 0.035, 0.1746, 0.3177], ["N", "2i", 0.0755, 0.6388, 0.1373], ["N", "2i", 0.4004, 0.3141, 0.4113], ["N", "2i", 0.4591, 0.1807, 0.1267]], "relaxed_in": "r²SCAN", "starting_structure": "a calculated one from the Materials Project"}, "values": {"host_band_gap_eV": 1.91, "stable_charges": [1, -1], "further_charges_may_be_stable": true, "transition_levels": [{"charges": "+1/-1", "above_valence_band_eV": 1.33, "below_conduction_band_eV": 0.59}]}, "ground_state": {"method": "r²SCAN", "program": "our DFT code", "energy_above_hull_meV_per_atom": 44, "magnetic_order": "none"}, "notes_on_the_results": {"notes": ["As the Fermi level rises through the gap, the defect's charge goes from +1 to −1. (+1/−1) lies 1.33 eV above the valence-band top and 0.59 eV below the conduction-band bottom. It takes more than one electron at once, but there the charge 0 lies 0.09 eV higher, so near that a negative U isn't shown.", "Counting from the valence-band top, the study from r²SCAN's energies, in HSE06's gap of 1.7 eV, has (+1/−1) at 1.05 eV. That puts (+1/−1) 0.62 eV below HSE06's conduction-band bottom.", "At a charge of +1, it has 1 N at 1.04 Å. At a charge of −1, it has 4 Ba at 2.42 to 2.65 Å."]}, "run_times": {"this_property": ["Our DFT code, r²SCAN DFPT permittivity and Born charges with their ground state (18 atoms, 75 k-points, further k-points of its own for the field's response): 1.8 min on 16 vCPUs (Intel Xeon).", "Our DFT code, RPA@r²SCAN dielectric matrix at one q-point with its ground state (18 atoms, 4 k-points, 1,593 empty bands, 150 eV screening cutoff): 42 s on 16 vCPUs (AMD EPYC).", "Our DFT code, DD-RSH-CAM single point (18 atoms, 48 k-points): 1.8 min on 32 vCPUs (AMD EPYC).", "Our DFT code, DD-RSH-CAM's screened stand-in single point with band energies (18 atoms, 48 k-points, bands at 1 k-point): 4.6 min on 32 vCPUs (Intel Xeon).", "Our DFT code, r²SCAN single point (18 atoms, 24 k-points): 18 s on 4 vCPUs (Intel Xeon).", "Our DFT code, HSE06 single point with band energies (18 atoms, 48 k-points, bands at 1 k-point): 2.6 min on 32 vCPUs (Intel Xeon).", "Our DFT code, r²SCAN single point with band energies (18 atoms, 60 k-points, bands at 4 k-points): 10 s on 16 vCPUs (Intel Xeon).", "Our DFT code, r²SCAN DFPT Γ-point phonons, permittivity and Born charges with their ground state (18 atoms, 75 k-points, further k-points of its own for the field's response): 91 s on 16 vCPUs (AMD EPYC).", "pydefect, finite-size charge corrections, 13 runs: 2 to 4 s each on 4 vCPUs, summing to 42 s.", "Its runs, timed or not, include those on the perfect crystal, and the semilocal search for the defect's structures."]}}